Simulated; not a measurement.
{"formula": "ThSn3", "space_group": "Pm-3m", "property": "orbital make-up of the electronic states", "method": {"name": "r²SCAN, with Löwdin's projections of the states", "program": "our DFT code", "known_error": "In our tests on 61 crystals, our DFT code and VASP agreed within 0.05 eV on a centre and 1 point on a share nine times in ten, but another choice of orbitals often changes a share by 10 to 60% of itself, and typically moves a centre by 0.1 eV, or by 0.3 for an early metal's d and 0.7 for a metal's p."}, "notes": ["Our DFT code projects the states on free atoms' orbitals, made orthogonal by Löwdin's method, and our own script averages over energy, so counts and shares are approximate.", "A shell's centre is the mean energy of the middle 80% of its filled states, over all its element's atoms, and its marks are the means around their 10% and 90% points. Its count includes its share of the bonds, so a formally empty shell has one too.", "Energies are from the Fermi level, and states are counted down to −12 eV, or −17 for Th 6d, Sn 5s and Sn 5p. A shell may have gaps between its marks, so its centre is a mean and needn't be a level. Weight in a distant band can pull a mark far out, and the centre too.", "Densities of states are of both spins, and are converged to about 5%, except beside narrow peaks and in dips. Those at the Fermi level are averaged over about 0.1 eV, so beside a steep edge they take in its tail.", "The rest of the states lies in shells that aren't named, such as most elements' outer s, or in no orbital, as between the atoms. Most metals' empty p shells aren't projected on, so their neighbours' counts and shares take in part of that weight.", "The d shell of Th is wide enough to take in part of the neighbours' states, so its weight in the filled states and at the Fermi level can be too high.", "The f shell of Th is empty in the free atom, so its count is mixed in from other states, and its weight in the filled states and at the Fermi level depends much on the projection.", "These states are calculated without spin–orbit coupling, which would split Sn 5p, Th 5f and Th 6d.", "The remaining notes are on the crystal's structure and ground state.", "r²SCAN puts grey tin, the reference for Sn, about 0.1 eV per atom too far below white tin, the metal (against the real difference in Mehl et al., arXiv:2010.07168). So a metal's formation energy can be about 0.1 eV too high for each Sn atom, as our fit to measured intermetallics also finds, with a wide scatter. That changes its energy above the hull only where elemental Sn is a competing phase."], "values": {"filled_shells": {"Th 6d": {"electrons_per_atom": 2.8, "centre_eV": -3.25, "lower_mark_eV": -7.7, "upper_mark_eV": -0.7}, "Th 5f": {"electrons_per_atom": 0.7, "centre_eV": -1.11, "lower_mark_eV": -4.1, "upper_mark_eV": -0.1}, "Sn 5s": {"electrons_per_atom": 1.5, "centre_eV": -7.18, "lower_mark_eV": -9.7, "upper_mark_eV": -2.5}, "Sn 5p": {"electrons_per_atom": 2.4, "centre_eV": -3.01, "lower_mark_eV": -7.5, "upper_mark_eV": -0.7}}, "states_at_the_fermi_level_per_eV_per_atom": 0.69, "mean_states_per_eV_per_atom_in_ranges_from_the_fermi_level": {"−1.5 to 0 eV": 0.53, "−0.3 to 0 eV": 0.57, "0 to 0.3 eV": 0.78, "0 to 1.5 eV": 0.66}, "shares_at_the_fermi_level_percent": {"Sn 5p": 47, "Th 5f": 25, "Th 6d": 16, "Sn 5s": 7, "the rest": 4}, "states_at_the_fermi_level_per_eV_per_atom_of_its_element": {"Th 6d": 0.45, "Th 5f": 0.7, "Sn 5s": 0.067, "Sn 5p": 0.43}}, "structure": {"cell": {"a": 4.744}, "sites": [["Th", "1a", 0, 0, 0], ["Sn", "3c", 0, 0.5, 0.5]], "relaxed_in": "r²SCAN", "starting_structure": "a measured one from the Crystallography Open Database"}, "ground_state": {"method": "r²SCAN", "program": "our DFT code", "energy_above_hull_meV_per_atom": 18, "magnetic_order": "none"}, "notes_on_the_results": {"notes": ["Within 1.5 eV of the Fermi level the density of states, per eV and atom and averaged over about 0.1 eV, is highest (1.13) at the upper end of that range. Within 1.5 eV of the Fermi level it is lowest (0.31) at −1.00 eV."]}, "run_times": {"this_property": ["Our DFT code, r²SCAN single point with density of states (4 atoms, 8×8×8 k-mesh, 14×14×14 k-mesh for the density of states): 13 s on 4 vCPUs (AMD EPYC)."]}}